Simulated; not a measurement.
{"formula": "Ta2N3", "space_group": "Pnma", "property": "Seebeck coefficient against doping and temperature", "of": {"carriers": "electrons"}, "method": {"name": "Boltzmann equation at a constant relaxation time, on HSE06's bands with spin–orbit coupling, as our own script fitted them to its levels and r²SCAN's", "program": "The DFT code and BoltzTraP2 26.3.1", "known_error": "In our tests on five undoped semimetals at 300 K, it had the wrong sign in two, and missed the measured coefficients by 8 to 79 μV/K, while it gave another, Fe₂VAl, a false gap of about 1 eV. In later tests with the DFT code on ScAs and WSi₂, whose bands overlap by over 1 eV, it had the right signs, and missed their small coefficients by up to 7 μV/K. Our only test on a doped crystal whose bands overlap by over 0.1 eV in r²SCAN was Cu₃SbSe₄, which is really a semiconductor, and there it missed measured coefficients by up to 370 μV/K. Our checks add no k-points between the lines that a note describes, so a value can occasionally be off by several times what they show, above all where many bands cross near an edge, as in a supercell."}, "notes": ["Each mass is that of one parabolic band with as many electrons and the same conductivity or Seebeck coefficient. Those are of the electrons alone, and count the undoped crystal's own among them. The Seebeck mass is null where no such band was found.", "The values without an axis are for grains of all orientations side by side.", "While one sign of carrier conducts, the coefficient depends on how the relaxation time changes with energy, and not on its length. The second set of values has scattering in proportion to the density of states, which in doped crystals missed measurements by more, nearly always falling short, and sometimes had the wrong sign. Among undoped semimetals it had the measured sign in CoSi, NbP, NbAs, TaAs and ScAs, but on r²SCAN's bands not in Fe₂VAl.", "Doping only moves the Fermi level in the static crystal's bands, which is crude at 10²¹ per cm³. Phonon drag and polarons are left out, and whether the crystal can be so doped or so heated isn't calculated."], "caution": "Some of these results are doubtful; see the notes after them.", "structure": {"cell": {"a": 8.19, "b": 2.981, "c": 8.148}, "sites": [["Ta", "4c", 0.021, 0.25, 0.1869], ["Ta", "4c", 0.1938, 0.25, 0.5051], ["N", "4c", 0.121, 0.25, 0.9515], ["N", "4c", 0.2802, 0.25, 0.1998], ["N", "4c", 0.4535, 0.25, 0.8747]], "relaxed_in": "r²SCAN", "starting_structure": "a calculated one from the Materials Cloud three-dimensional crystals database, as copied in the data set Massive Atomic Diversity"}, "values": {"net_doping_per_cm3": [1e+18, 1e+19, 1e+20, 1e+21], "seebeck_coefficient_microvolt_per_K": {"300 K": [6, 7, 7, 8], "600 K": [12, 12, 12, 15], "900 K": [17, 17, 17, 20]}, "seebeck_coefficient_with_scattering_by_density_of_states_microvolt_per_K": {"300 K": [12, 12, 12, 16], "600 K": [20, 20, 21, 27], "900 K": [29, 29, 29, 36]}, "seebeck_coefficient_by_axis_microvolt_per_K": {"a": {"300 K": [4, 4, 5, 6], "600 K": [7, 7, 8, 10], "900 K": [9, 9, 9, 11]}, "b": {"300 K": [6, 6, 7, 8], "600 K": [11, 11, 11, 15], "900 K": [15, 15, 15, 20]}, "c": {"300 K": [13, 13, 13, 12], "600 K": [27, 27, 27, 26], "900 K": [45, 45, 44, 42]}}, "conductivity_over_relaxation_time_1e18_per_ohm_m_s": {"300 K": [170, 170, 170, 160], "600 K": [170, 170, 170, 160], "900 K": [170, 170, 170, 160]}, "conductivity_over_relaxation_time_by_axis_1e18_per_ohm_m_s": {"a": {"300 K": [120, 120, 120, 110], "600 K": [120, 120, 120, 110], "900 K": [120, 120, 120, 110]}, "b": {"300 K": [340, 340, 340, 320], "600 K": [330, 330, 330, 320], "900 K": [330, 330, 330, 310]}, "c": {"300 K": [52, 52, 52, 48], "600 K": [54, 54, 53, 49], "900 K": [56, 56, 55, 50]}}, "undoped_seebeck_coefficient_microvolt_per_K": {"300 K": 6, "600 K": 12, "900 K": 17}, "undoped_seebeck_coefficient_with_scattering_by_density_of_states_microvolt_per_K": {"300 K": 12, "600 K": 20, "900 K": 29}, "undoped_seebeck_coefficient_by_axis_microvolt_per_K": {"a": {"300 K": 4, "600 K": 7, "900 K": 9}, "b": {"300 K": 6, "600 K": 11, "900 K": 15}, "c": {"300 K": 13, "600 K": 27, "900 K": 45}}, "undoped_conductivity_over_relaxation_time_1e18_per_ohm_m_s": {"300 K": 170, "600 K": 170, "900 K": 170}, "undoped_conductivity_over_relaxation_time_by_axis_1e18_per_ohm_m_s": {"a": {"300 K": 120, "600 K": 120, "900 K": 120}, "b": {"300 K": 340, "600 K": 330, "900 K": 330}, "c": {"300 K": 52, "600 K": 54, "900 K": 56}}, "undoped_carriers_of_each_sign_per_cm3": {"300 K": 7e+21, "600 K": 7e+21, "900 K": 6.9e+21}, "fermi_level_above_the_conduction_band_bottom_eV": {"300 K": [1.27, 1.27, 1.27, 1.32], "600 K": [1.26, 1.26, 1.27, 1.32], "900 K": [1.26, 1.26, 1.26, 1.31]}, "conductivity_mass_in_electron_masses": {"300 K": [2.0, 2.0, 2.0, 2.3], "600 K": [2.0, 2.0, 2.1, 2.3], "900 K": [2.1, 2.1, 2.1, 2.3]}, "seebeck_mass_in_electron_masses": {"300 K": [null, null, null, null], "600 K": [null, null, null, null], "900 K": [null, null, null, null]}, "overlap_of_these_bands_eV": 1.83}, "ground_state": {"method": "r²SCAN", "program": "dft", "energy_above_hull_meV_per_atom": 55, "magnetic_order": "none"}, "notes_on_the_results": {"notes": ["The bands are r²SCAN's, corrected by a fit to HSE06's own levels at 42 k-points. Near the edges the fit misses a point that is left out of it by about 6 meV, on average.", "The bands have an overlap of 1.83 eV. A narrow gap or an overlap can change much with the method, and these results with it. HSE06 was made self-consistent on a thin k-mesh, which can widen a narrow gap by about 0.05 eV.", "Within 0.3 eV of their bottom, the conduction bands have minima at the zone-boundary point k = (0.5, 0, 0.5) (one valley, shared by 2 bands). Here k is in the reciprocal axes of the conventional cell. Valleys with a barrier of under 15 meV between them count as one. Where two bands cross, the interpolation can make the crossing look like a valley.", "The sums count the calculated bands' states within 1.2 eV of the band edges, with BoltzTraP2's limit on the Fermi function's argument (fd._FD_XMAX) set to 60. For the second set, our script finds the mean squared velocity at each energy in bins of 0.005 meV, on up to eight randomly shifted k-meshes.", "BoltzTraP2 interpolated the bands from 2,132 k-points that symmetry leaves distinct, and misses further points in and around the overlap by about 1 meV. The crystal's lattice planes lie up to 8.2 Å apart, so each k-point near a band edge was put on a line of 12 across the zone, at right angles to those planes. As a check, the sums were repeated with lines of half as many, and with a Fourier series that is smoother from one line to the next, and on a coarser mesh of the interpolated bands, each time with other random shifts. That changes the given tables of Seebeck coefficients and conductivities by 4% or less, with a coefficient's size taken as at least 86 μV/K and at most 500.", "If the real crystal has a gap, even HSE06 may leave it too narrow or closed, since the structure was relaxed without one, which can move the bonds that set it.", "The undoped crystal's own electrons and holes change the coefficient by 10 μV/K or more up to 10²¹ per cm³ at 300 K, up to 10²¹ at 600 K and up to 10²¹ at 900 K, and the second set's often at heavier doping and lower temperature too. Those values, of which some even have their sign reversed, hang on the overlap, and on giving electrons and holes the same relaxation time.", "The undoped values hang on the overlap, and the coefficient above all on the assumption that electrons and holes have the same relaxation time.", "No doping that was calculated gives the coefficient the carriers' own sign, so they have no power factor."]}, "run_times": {"this_property": ["r²SCAN+SOC single point with band energies, 30 runs (20 atoms, 264 k-points): from 21 s (bands at 12 k-points) to 6.8 min (bands at 88 k-points) on 16 vCPUs, summing to 43 min.", "Gaussian-process model of a hybrid's correction to the bands, 3 runs: 2 s each on 4 vCPUs (AMD EPYC), summing to 6 s.", "HSE06+SOC single point with band energies, 3 runs (20 atoms, 24 k-points, light settings): from 7.5 min (bands at 9 k-points) to 11 min (bands at 12 k-points) on 16 vCPUs (AMD EPYC), summing to 28 min.", "BoltzTraP2, band interpolation and Boltzmann transport, 4 runs (20 atoms, 14 bands): from 53 s to 2.3 min (both of those: 2,132 irreducible k-points) on 4 vCPUs (AMD EPYC), summing to 6.3 min.", "BoltzTraP2, band interpolation and search for valleys (20 atoms, 14 bands, 807 irreducible k-points): 24 s on 4 vCPUs (AMD EPYC).", "Together these used 19 vCPU-hours."]}}